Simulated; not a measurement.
{"property": "capture of carriers at a defect's level", "host": "α-quartz SiO₂", "formula": "SiO2", "space_group": "P3_221", "defect": "an interstitial Si", "symbol": "Si_i", "level": "(+4/+3)", "method": "Every value is calculated by DFT, and not measured, in our plane-wave PAW DFT code. Each is under its method's name: the screened hybrid HSE06; DD-r²SCAN, which is r²SCAN with a share of 1/ε∞ = 0.417 of unscreened exact exchange; the middle-range hybrid HISS; or plain r²SCAN, whose gap is too narrow. The cell has 144 sites, on r²SCAN's lattice, with one mean-value k-point and smooth cutoffs centred on 510 eV (HSE06 and HISS) and 540 eV (DD-r²SCAN and r²SCAN). Each charge's start came from a search of many sites, shapes and spins in r²SCAN and HSE06. HSE06 relaxed those starts. To find two states that a downhill path joins, one charge's structure is then given the other charge and relaxed. Each method relaxed both states at those spins, and followed each along the line through the minima, with closed shells kept unpolarised. Lower electronic states were searched for at both minima's structures, and not at the other points. The points take a looser SCF tolerance than the default, which moved a test's energy by under 0.2 meV. Where the carrier leaves its orbital on the defect, the difference of the two curves is extended as a straight line. Levels have Kumagai and Oba's correction (Phys. Rev. B 89, 195205), and count from that method's own band edges. The ions beyond the cell are added, as a second vibration that a point charge displaces, to the relaxation energies, Huang–Rhys factors, light, barriers and cross-sections. Cross-sections follow Alkauskas, Yan and Van de Walle (Phys. Rev. B 90, 075202), on each method's anharmonic curves. All take HSE06's electron–phonon coupling with the bands within 26 meV of the edge, uncorrected for the cell's charge, and a point charge's Sommerfeld factor at HSE06's harmonic mean mass. That analysis is by our own code. There is no spin–orbit coupling, dispersion term, vibrational entropy or narrowing of the gap by vibrations.", "lab_check": {"result": "This kind missed most of the marks that were set before it was compared with measurements. Only its levels passed. The figures are HSE06's, mostly for Si, Ge and GaN, and no gate oxide or silicon nitride was checked.", "levels": "Passed in HSE06 and DD-r²SCAN, and missed in the other two. 55 of 57 were found, and missed by 0.13 eV on average (10% of the gap), and by up to 0.67. DD-r²SCAN's missed by 0.13, HISS's by 0.18 and r²SCAN's by 0.28. Differences within a host missed by 0.14 eV, which is 90% of their mean size, though those over 0.2 eV had the right sign in 93% of pairs. The only three in oxides (Ga₂O₃ and ZnO) were all about 0.4 eV too shallow (34 to 71% of their depth). HSE06's gaps of GaN and AlN are 8% too narrow, and the other hybrids' 5 to 16% too wide. Oxides' gaps may be further off.", "relaxation_energies": "Missed. 20 were too large by 0.17 eV on average (53% of the measured mean), as an offset and not a factor, and the other hybrids' were larger still. In GaN about 0.07 eV of that comes from how the measured ones are defined. Changes within a host were good to 28%, and those over 0.1 eV had the right sign in 96% of pairs. Ten phonon energies were 37% too low, largely as they leave out the ions beyond the cell.", "light": "Missed. All 16 energies were too low, by 0.45 eV on average (17%; DD-r²SCAN's missed by 12% and HISS's by 11%) and by up to 1.3 in ZnO, though changes over 0.2 eV within a host all had the right sign. Ten widths in GaN were within 11% on average, but their order was unreliable.", "cross_sections": "Missed badly. 30 of 44 got a value. The 16 that release under three times their relaxation energy were off by a median factor of 10, and by up to 10⁵. The other 14 were off by a median factor of about 6,000, and by up to 10¹⁰ or more, nearly all too low, as were all 7 at attractive centres.", "barriers": "Missed. The cross-sections' own had a value for only 11, which missed by 0.02 eV on average, or as much as their size. Of the 16 classical barriers on the curves, 8 were under 0.1 eV, and the rest were 0.12 to 2.3 eV. So a high barrier or a small cross-section here doesn't show that the real capture is slow."}, "known_error": "A random sample, of 69 levels of 25 defects, was repeated in HSE06 in a cell about twice as large, at one k-point. In gaps over 2 eV the levels moved by 0.3% of the gap on average, the relaxation energies by 1.5% of their mean and the barriers by 5% of theirs. In narrower gaps those were 1.3%, 7% and 27%, the last mostly in a few cases. Cross-sections typically moved under twofold, but at worst by over 10⁵ (in Ge). By the later, fuller set of those repeats, about one in nine distances between the minima, and one in seven Huang–Rhys factors, moved by 10% or more. Searching 26 crossings in all coordinates changed their barriers by about 20% of their mean, and lowered 5 by over 0.1 eV. In a small cell, VASP's HSE06 repeated 172 sums of the two relaxation energies to 0.3% of their mean in the wider gaps, and to 0.5% in the narrower. In one more it ended in another electronic state, and was 55% higher. A barrier that rests on an extended curve is rough. Searching 47 defects again, with three times the random moves, found a state that was over 0.1 eV lower at 5 of their 154 stable charges (3%), all in oxides.", "definitions": "Q is the mass-weighted distance along the straight line from the higher charge's minimum (x = 0) to the lower's (x = 1). A charge's relaxation energy is its energy at the other's structure above its own minimum. Its phonon energy is from the cell's curvature along Q about that minimum, and its Huang–Rhys factor counts the phonons in its relaxation. A barrier on the curves is the least classical energy at which the two states meet, with the carrier at its band's edge. Tunnelling or a crossing off the line can make a real activation energy far lower, and a repulsive centre's field adds to it. Marcus's is (released − λ)²/4λ, for the mean relaxation energy λ, where the two are within twofold. A capture is inverted if it releases more than the final charge's relaxation energy. Light's energies are vertical ones, between the level and that band's edge. They're given where they lie in the gap and both charges keep the carrier on the defect, and don't show that it glows. A width is at half height, for a Gaussian. It takes one vibration along the line for all those in the cell, and so is narrower than they would give wherever soft and stiff ones both take part. A cross-section is for direct capture by many phonons alone, into one final structure, and is the coefficient over √(3kT/m), with the density-of-states mass. It leaves out capture through excited or hydrogen-like states, other vibrations, Auger capture and light, so a real one can be far larger. The carrier is taken to be in its band, though many oxides trap holes by themselves. A host's atom between the sites, with an empty site beside it, has sometimes just swung aside by about 1 Å, with its bonds whole. A small v is a vacancy.", "notes_with_values_in_HSE06_unless_they_name_another_method": ["Some of these results are doubtful; see the notes after them."], "band_gap_eV": {"HSE06": 7.82, "DD-r²SCAN": 10.58, "HISS": 8.97, "r²SCAN": 6.61}, "level_above_valence_band_eV": {"HSE06": 3.13, "DD-r²SCAN": 4.75, "HISS": 3.87, "r²SCAN": 2.15}, "distance_between_the_minima_u½Å": {"HSE06": 7.17, "DD-r²SCAN": 7.81, "HISS": 7.61, "r²SCAN": 7.17}, "longest_move_of_an_atom_Å": {"HSE06": 0.65, "DD-r²SCAN": 0.69, "HISS": 0.68, "r²SCAN": 0.65}, "part_of_each_relaxation_energy_from_ions_beyond_the_cell_eV": 0.33, "states": [{"charge": 4, "net_spin_μB": 0, "structure_in_HSE06": "One Si lies between the sites, with 4 O at 1.56 to 1.75 Å and 1 Si at 2.61 Å. One Si lies between the sites, with 4 O at 1.55 to 1.75 Å and 1 Si at 2.61 Å. A 4-fold site of Si is empty, 2.39 Å from the Si and 2.23 Å from the Si. Those two atoms are 4.62 Å apart.", "relaxation_energy_eV": {"HSE06": 3.48, "DD-r²SCAN": 3.8, "HISS": 3.74, "r²SCAN": 3.32}, "phonon_energy_meV": {"HSE06": 39, "DD-r²SCAN": 40, "HISS": 39, "r²SCAN": 38}, "Huang_Rhys_factor": {"HSE06": 84.0, "DD-r²SCAN": 90.0, "HISS": 89.0, "r²SCAN": 81.0}}, {"charge": 3, "net_spin_μB": 1, "structure_in_HSE06": "One Si lies between the sites, with 3 O at 1.60 to 1.91 Å. One Si lies between the sites, with 4 O at 1.55 to 1.74 Å and 1 Si at 2.60 Å. A 4-fold site of Si is empty, 2.04 Å from the Si and 2.22 Å from the Si. Those two atoms are 4.26 Å apart.", "relaxation_is_a_rough_one_from_an_extended_curve_in": "HSE06, DD-r²SCAN, HISS and r²SCAN", "relaxation_energy_eV": {"HSE06": 3.19, "DD-r²SCAN": 3.81, "HISS": 3.72, "r²SCAN": 3.01}, "phonon_energy_meV": {"HSE06": 22, "DD-r²SCAN": 22, "HISS": 22, "r²SCAN": 22}, "Huang_Rhys_factor": {"HSE06": 130.0, "DD-r²SCAN": 160.0, "HISS": 150.0, "r²SCAN": 120.0}}], "electron_capture": {"reaction": "Si_i(+4) + e⁻ → Si_i(+3)", "centre": "attractive", "energy_released_eV": {"HSE06": 4.69, "DD-r²SCAN": 5.83, "HISS": 5.1, "r²SCAN": 4.46}, "barrier_rests_on_an_extended_curve_in": "HSE06, DD-r²SCAN, HISS and r²SCAN", "barrier_on_the_curves_eV": {"HSE06": "0.4 to 1.9, by where the extension begins", "DD-r²SCAN": "0.7 to 1.7, by where the extension begins", "HISS": "0.3 to 1.2, by where the extension begins", "r²SCAN": "0.3 to 1.9, by where the extension begins"}, "Marcus's_barrier_eV": {"HSE06": 0.14, "DD-r²SCAN": 0.27, "HISS": 0.13, "r²SCAN": 0.13}, "absorbed_light_that_frees_the_carrier_eV": {"DD-r²SCAN": 9.63, "HISS": 8.84}, "no_cross_section": "The curves give none."}, "hole_capture": {"reaction": "Si_i(+3) + h⁺ → Si_i(+4)", "centre": "repulsive", "energy_released_eV": {"HSE06": 3.13, "DD-r²SCAN": 4.75, "HISS": 3.87, "r²SCAN": 2.15}, "barrier_on_the_curves_eV": {"HSE06": 0.02, "HISS": 0.0}, "Marcus's_barrier_eV": {"HSE06": 0.0, "DD-r²SCAN": 0.06, "HISS": 0.0, "r²SCAN": 0.08}, "emitted_light_eV": {"DD-r²SCAN": 0.95, "HISS": 0.14}, "its_width_at_0_K_eV": {"DD-r²SCAN": 0.62}, "no_cross_section": "No usable electron–phonon coupling was obtained."}, "agreement_between_methods": {"the_level_lies": {"in the gap's lower half": "HSE06, DD-r²SCAN, HISS and r²SCAN"}, "the_electron's_capture_is": {"inverted": "HSE06, DD-r²SCAN, HISS and r²SCAN"}, "the_hole's_capture_is": {"not inverted": "HSE06 and r²SCAN", "inverted": "DD-r²SCAN and HISS"}, "range_of_λ_among_the_hybrids_as_percent_of_its_mean": 13}, "atoms_in_HSE06": {"orbital_that_takes_the_carrier": "By Löwdin's projections at x = 0.5 and one k-point, which can make like atoms differ, it has 60% on Si1 (mostly s), 11% on O6 (mostly p), 8% on O3 (mostly p) and 7% on O4 (mostly p), and 1% on the half of the atoms that is furthest from the defect.", "bonds_and_near_distances_that_change_most_Å_from_+4_to_+3": ["O6–Si1 1.744 → 2.611", "Si3–Si1 2.605 → 2.957", "O6–Si5 1.797 → 1.633", "O7–Si1 1.746 → 1.908", "Si3–O6 1.723 → 1.586", "Si1–O3 1.565 → 1.611"], "columns": "atom | place at x = 0, in Å from the defect's middle | move to x = 1, in Å | moments at x = 0 and 1, in μB | Bader charges likewise", "nearest_atoms": ["Si1 | -1.18 -2.01 0.01 | 0.12 0.31 -0.03 | 0.00 0.58 | 3.31 2.51", "Si2 | 1.16 1.96 -0.02 | 0.00 -0.03 -0.01 | 0.00 0.00 | 3.32 3.32", "O1 | 1.71 0.71 0.71 | 0.02 -0.01 0.00 | 0.00 0.00 | -1.66 -1.66", "O2 | -0.22 1.78 -0.72 | 0.01 -0.02 -0.03 | 0.00 0.00 | -1.66 -1.66", "O3 | -1.32 -0.91 1.11 | 0.20 0.15 0.18 | 0.00 0.09 | -1.65 -1.65", "O4 | -0.16 -1.57 -1.09 | 0.49 0.09 0.33 | 0.00 0.08 | -1.65 -1.66", "O5 | 1.25 3.44 0.90 | -0.01 -0.04 0.00 | 0.00 0.00 | -1.69 -1.70", "O6 | -2.65 -2.70 -0.64 | -0.57 -0.30 -0.07 | 0.00 0.08 | -1.69 -1.67", "O7 | -1.01 -3.62 0.68 | -0.12 0.12 -0.05 | 0.00 0.04 | -1.69 -1.70", "O8 | 2.39 2.78 -0.96 | 0.01 -0.03 0.00 | 0.00 0.00 | -1.69 -1.69", "Si3 | -2.48 -4.27 0.05 | -0.10 0.03 0.01 | 0.00 0.02 | 3.33 3.34", "Si4 | 2.48 4.21 -0.02 | 0.01 -0.04 0.02 | 0.00 0.00 | 3.33 3.33", "Si5 | -3.86 -2.14 -1.84 | -0.20 -0.07 -0.01 | 0.00 0.02 | 3.34 3.35", "O9 | -4.60 -3.48 -2.25 | -0.40 0.19 -0.30 | 0.00 0.00 | -1.66 -1.67"]}, "curves_in_HSE06": {"columns": "x | Q in u½Å | the cell's energy in eV above its own minimum, of Si_i(+4) | of Si_i(+3). Brackets mark a point that the curve leaves out, as one charge's electrons are changing their state there or before it, and a dash one that wasn't obtained.", "points": ["-0.42 | -3.00 | 2.656 | (4.555)", "-0.33 | -2.36 | 1.447 | (3.368)", "-0.23 | -1.68 | 0.635 | (2.571)", "-0.15 | -1.07 | 0.231 | (2.169)", "0.00 | 0.00 | 0.000 | (1.895)", "0.17 | 1.20 | 0.194 | (1.769)", "0.33 | 2.39 | 0.643 | 1.315", "0.50 | 3.59 | 1.215 | 0.764", "0.67 | 4.78 | 1.840 | 0.340", "0.83 | 5.98 | 2.487 | 0.085", "1.00 | 7.17 | 3.149 | 0.000", "1.21 | 8.71 | 4.042 | 0.143", "1.44 | 10.31 | 5.075 | 0.613", "1.65 | 11.86 | 6.248 | 1.419", "1.87 | 13.41 | 7.681 | 2.621"]}, "host_crystal": {"primitive_cell_Å": ["4.9192 0.0000 0.0000", "-2.4596 4.2602 0.0000", "0.0000 0.0000 5.4160"], "supercell_matrix": [[-2, 1, 0], [-2, -3, 0], [2, 1, 2]], "nearest_image_Å": 13, "means_over_directions_in_r²SCAN": {"optical_permittivity": 2.4, "static_permittivity": 4.5, "mean_longitudinal_optical_phonon_meV": 124}, "masses_of_one_band_and_valley_in_HSE06": {"electron": {"density_of_states": 0.49, "harmonic_mean": 0.49}, "hole": {"density_of_states": 4.2, "harmonic_mean": 3.0}}}, "notes_on_the_results": {"notes_with_values_in_HSE06_unless_they_name_another_method": ["This Si_i(+3) lies 0.35 eV above the lowest that was found at that charge, and so is metastable. The level between the two charges' lowest states is at 2.79 eV from the valence band's edge.", "Si_i(+3) is never the lowest charge (a negative U), by at least 0.63 eV: +4 and +2 are equal at 2.16 eV from the valence band's edge.", "In HSE06, DD-r²SCAN, HISS and r²SCAN the charge correction of Si_i(+4) is large or fits poorly, so the level is less sure.", "In HSE06, DD-r²SCAN, HISS and r²SCAN the charge correction of Si_i(+3) is large or fits poorly, so the level is less sure.", "In HSE06, DD-r²SCAN, HISS and r²SCAN the range of the electron's barrier includes an extension from a point at which two orbitals seem to mix, which tends to be too high.", "In HSE06, DD-r²SCAN, HISS and r²SCAN the carrier changes its orbital on the defect between the minima. The curves keep to one orbital, so barriers beyond that change are less sure.", "In HSE06, DD-r²SCAN, HISS and r²SCAN an atom moves by over 0.6 Å, so one straight vibration describes the change only roughly.", "A level that involves a strongly relaxed state can depend on the cell. "]}, "run_times": ["HSE06 relaxation and search for lower electronic states in our DFT code, 4 runs (145 atoms): 14 to 22 s each on one H200.", "HSE06 in our DFT code: both charges' relaxations, the points of both curves, and the searches for lower electronic states (145 atoms): 108 s on one H200.", "HSE06 relaxation of the perfect supercell, and band edges in the primitive cell, in our DFT code (144 atoms): 15 s on one H200.", "HSE06 electron–phonon couplings with the band edges in our DFT code (145 atoms): 92 s on one H200.", "DD-r²SCAN in our DFT code: both charges' relaxations, the points of both curves, and the searches for lower electronic states (145 atoms): 169 s on one H200.", "DD-r²SCAN relaxation of the perfect supercell, and band edges in the primitive cell, in our DFT code (144 atoms): 14 s on one H200.", "HISS in our DFT code: both charges' relaxations, the points of both curves, and the searches for lower electronic states (145 atoms): 155 s on one H200.", "HISS relaxation of the perfect supercell, and band edges in the primitive cell, in our DFT code (144 atoms): 24 s on one H200.", "r²SCAN in our DFT code: both charges' relaxations, the points of both curves, and the searches for lower electronic states (145 atoms): 569 s on 32 vCPUs (Intel Xeon).", "r²SCAN relaxation of the perfect supercell, and band edges in the primitive cell, in our DFT code (144 atoms): 10 s on 32 vCPUs (AMD EPYC)."]}